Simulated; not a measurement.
{"capacitor": "A film of wurtzite Al₀.₆₇Sc₀.₃₃N (0001), 8 cation planes thick, at the polar bulk's lattice, between Mo(110) electrodes, with Al in place of the metal of the electrode's first plane at the top face", "model": "It's a periodic stack at 0 K, which starts as one domain with abrupt, coherent interfaces, though the search may move their outermost anions. One slab of the electrode joins the film's top to the next image's bottom, which shorts the capacitor. The cell's area is 82.9 Å², each plane has 9 of the film's cations, and the electrodes are strained onto it. The alloy is one ordered arrangement, with the same composition in every layer, and its rarer cations in zigzag chains of neighbours across the film, so its gap can differ from a random alloy's. Unless a change is named, the film starts stoichiometric, in whole bilayers. Polarisation is counted from the flat, layered form's, so it points to the metal-polar face.", "method": "Plane-wave PAW DFT in VASP 6.6.1 at 520 eV, with 3 irreducible k-points, Gaussian smearing of 0.15 eV and no spin. For each face the learned potential PET-MAD proposed structures, from a basin-hopping search of the registry and the outermost atoms' places, at one orientation of the electrode. Where it found several low ones, they were ranked by three DFT steps each, in a film of 6 cation planes whose middle was held as in the bulk. The whole stack's atoms and its third cell vector were then relaxed in r²SCAN+rVV10, with PET-MAD proposing the steps. Every other method is a single point on that structure. A barrier is the distance from the Fermi level to the film's band edge, extrapolated to its outermost cations along the straight line of the electrostatic potential at its middle's atoms, whose slope is the field. In a polar (001) fluorite that line is fitted with a tail from each face, which falls to 31% a plane, so its field is the one that the middle would have without the faces' distortions. r²SCAN+rVV10's edges are those of a crystal that repeats the film's middle, on a Γ-centred mesh and without spin–orbit coupling. Each other method's edges are those, moved by its difference from r²SCAN+rVV10 in the bulk. r²SCAN+rVV10, PBEsol, LDA and RPBE, whose gaps are too small, are each self-consistent in the whole stack, as is TASK, whose gap is wider. The values with HSE06's edges keep r²SCAN+rVV10's potential and Fermi level in the stack. The polarisation is the Berry phase of the crystal that repeats the middle, and the displacement field adds the electrons' response to the film's field, by PBEsol's optical permittivity. A layer's offset is null where it lacks a fifth or more of the bulk's anions. A contact is a pair within 1.2 times the sum of its covalent radii, and isn't a bond where anions lie between two metals.", "known_errors": "These ideal interfaces miss our marks against measured ones, which are rough, oxidised and full of defects. Our 52 barriers with HSE06's edges are a mean of 0.6 eV (28%) off, counting three that we couldn't calculate as wholly wrong, and their changes between electrodes 0.47 eV (94%), with 71% of signs right. In GaN the Fermi level always came out too near the valence band, by up to 1.2 eV. In our own tests, HSE06 in the whole stack differed from its edges alone by a mean of 0.15 eV, and by up to 0.7 (25%). An electrode twice as thick moved two stacks' barriers by up to 0.07 eV (3%), and Quantum ESPRESSO matched VASP's PBEsol barriers to a mean of 0.01 eV (under 1%). The barriers' changes on switching also miss our mark. Eight are a mean of 0.7 eV (130%) from measured ones, which is worse than guessing no change. SrRuO₃'s screening length on BaTiO₃ is 2.1 and 3.4 times two measured ones. An electrode twice as thick moved two stacks' changes by 0.05 eV (14 and 10%). The four built-in voltages that we checked against measurements were a mean of 1.3 V (about 190%) off, and two had the wrong sign. These energies have no measured values to be checked against. Faces of nearly the same energy can have very different barriers, and the search can miss a lower one. Between HfO₂, Hf₀.₅Zr₀.₅O₂ and ZrO₂ on one electrode, beyond the usual shift between those films, 30% of the barriers differed by over 0.25 eV (14% of their mean), and the worst by 2.5 eV, which can reverse the change on switching. So such a difference may come from the face that was found, and not from the film or electrode.", "numerical_checks": {"polarised_upwards": "The relaxation took 8 DFT points, and left a largest force of 0.029 eV/Å. A single point with spin ended with no moment over 0.05 µB. A finer k-mesh moves PBEsol's barriers by up to 0.007 eV (0.2% of its gap), and the voltage across the film from 0.269 to 0.279 V (by 4%).", "polarised_downwards": "The relaxation took 10 DFT points, and left a largest force of 0.025 eV/Å. A single point with spin ended with moments of up to 0.06 µB, on Al, and an energy 0.006 eV a cell lower. A finer k-mesh moves PBEsol's barriers by up to 0.010 eV (0.3% of its gap), and the voltage across the film from -0.701 to -0.696 V (by 1%). Spin moves r²SCAN+rVV10's barriers by up to 0.011 eV (0.3% of its gap), and the voltage across the film from -0.738 to -0.750 V (by 2%)."}, "the_film's_bulk": {"lattice": "stress-free", "atoms_in_its_cell": 12, "that_cell's_r²SCAN+rVV10_edges_A": [5.636, 5.657, 4.96], "angles_deg": [90.0, 90.0, 119.9], "gaps_eV": {"r²SCAN+rVV10": 3.28, "PBEsol": 2.8, "LDA": 2.75, "RPBE": 2.94, "TASK": 3.93, "HSE06": 4.2}, "the_polar_phase's_r²SCAN+rVV10_polarisation_across_the_film_uC_per_cm2": 106.3, "its_PBEsol_optical_permittivity": 5.7}, "the_electrodes": {"crystal": "bcc Mo", "face": "Mo(110)", "r²SCAN+rVV10_bulk_a_b_c_A": [3.14, 3.14, 3.14], "principal_strains_to_fit_the_film_percent": [3.6, -4.3], "atomic_planes": 5, "atoms_in_its_first_plane": {"Mo": 12}}, "on_switching": {"about": "Each polarity has its own lowest interfaces, so these include any change in their bonding or registry, which a real electrode may not follow. The effective screening length is ε₀ times the barrier's change over the displacement field's, and is negative where that bonding outweighs the imperfect screening.", "the_bottom_electrode": {"electron_barrier_with_the_polarisation_pointing_away_less_towards_it_eV": {"r²SCAN+rVV10": -0.42, "PBEsol": -0.39, "LDA": -0.37, "RPBE": -0.4, "TASK": -0.44, "the_methods_agree_in_sign": "yes", "PBEsol_on_a_finer_k-mesh": -0.39, "r²SCAN+rVV10_with_spin": -0.43}, "r²SCAN+rVV10_effective_screening_length_A": -0.017}, "the_top_electrode": {"electron_barrier_with_the_polarisation_pointing_away_less_towards_it_eV": {"r²SCAN+rVV10": -0.65, "PBEsol": -0.58, "LDA": -0.55, "RPBE": -0.59, "TASK": -0.72, "the_methods_agree_in_sign": "yes", "PBEsol_on_a_finer_k-mesh": -0.58, "r²SCAN+rVV10_with_spin": -0.65}, "r²SCAN+rVV10_effective_screening_length_A": -0.026}, "built-in_voltage_as_the_top's_electron_barrier_less_the_bottom's_interpolated_to_no_displacement_field_V": {"r²SCAN+rVV10": -0.2, "PBEsol": -0.21, "LDA": -0.22, "RPBE": -0.19, "TASK": -0.19, "the_methods_agree_in_sign": "yes"}, "mean_of_the_two_electron_barriers_upwards_less_downwards_eV": {"r²SCAN+rVV10": 0.11, "PBEsol": 0.09, "LDA": 0.09, "RPBE": 0.09, "TASK": 0.14, "the_methods_agree_in_sign": "yes"}, "energy_polarised_upwards_less_downwards_J_per_m2": {"r²SCAN+rVV10": 0.07, "PBEsol": -0.04, "LDA": -0.04, "RPBE": 0.07, "the_methods_agree_in_sign": "no", "PBEsol_on_a_finer_k-mesh": -0.06, "r²SCAN+rVV10_with_spin": 0.07}, "r²SCAN+rVV10_voltage_on_the_top_electrode_that_would_make_both_equally_stable_to_first_order_V": -0.03}, "what_the_change_does": {"about": "These are against the same capacitor with no change. The changed face was searched afresh, so they include any change in its reconstruction or registry, which can outweigh a small change's own effect.", "without_the_change": "It stays polar, with 103% of the bulk's polarisation across its middle.", "polarised_upwards": {"outcome": "It stays polar, with 102% of the bulk's polarisation across its middle.", "shift_of_the_top's_electron_barrier_eV": {"r²SCAN+rVV10": -0.05, "PBEsol": -0.08, "LDA": -0.09, "RPBE": -0.06, "TASK": -0.01, "the_methods_agree_in_sign": "too close to tell"}}, "polarised_downwards": {"outcome": "It stays polar, with 105% of the bulk's polarisation across its middle.", "shift_of_the_top's_electron_barrier_eV": {"r²SCAN+rVV10": -0.32, "PBEsol": -0.31, "LDA": -0.32, "RPBE": -0.29, "TASK": -0.34, "the_methods_agree_in_sign": "yes"}}}, "polarised_upwards": {"outcome": "It stays polar, with 102% of the bulk's polarisation across its middle.", "between_the_outermost_cation_planes_A": 17.42, "barriers_at_the_bottom_and_top_eV": {"HSE06's edges on r²SCAN+rVV10's line-up": {"for_electrons": [1.39, 1.72], "for_holes": [2.87, 2.54]}, "r²SCAN+rVV10": {"for_electrons": [1.05, 1.38], "for_holes": [2.3, 1.97]}, "PBEsol": {"for_electrons": [0.82, 1.09], "for_holes": [2.05, 1.78]}, "LDA": {"for_electrons": [0.79, 1.02], "for_holes": [2.03, 1.79]}, "RPBE": {"for_electrons": [0.91, 1.21], "for_holes": [2.1, 1.8]}, "TASK": {"for_electrons": [1.38, 1.77], "for_holes": [2.61, 2.22]}, "PBEsol_on_a_finer_k-mesh": {"for_electrons": [0.81, 1.09], "for_holes": [2.05, 1.77]}}, "upward_field_in_the_film_MV_per_cm": {"r²SCAN+rVV10": 1.9, "PBEsol": 1.5, "LDA": 1.4, "RPBE": 1.7, "TASK": 2.2}, "r²SCAN+rVV10_in_the_middle": {"upward_polarisation_of_its_structure_at_no_field_uC_per_cm2": 108.7, "upward_displacement_field_uC_per_cm2": 109.6, "strain_across_the_film_percent": 0.5}, "r²SCAN+rVV10_cation_planes_from_the_bottom": {"height_A": [0.0, 2.48, 4.96, 7.46, 9.95, 12.44, 14.9, 17.42], "cations'_offset_above_their_layer's_anions_A": [0.54, 0.51, 0.52, 0.52, 0.52, 0.51, 0.5, 0.55], "that_offset_in_the_bulk_A": [0.5, 0.5, 0.5, 0.5, 0.5, 0.5, 0.5, 0.5], "states_at_the_Fermi_level_per_eV_and_cation": [0.04, 0.0043, 0.00055, 7.9e-05, 0.00014, 0.00068, 0.0081, 0.053], "cations'_mean_Bader_charge_e": [2.18, 2.22, 2.22, 2.22, 2.22, 2.22, 2.22, 2.05]}, "r²SCAN+rVV10_interfaces": {"bottom": {"outermost_cations_to_the_electrode's_first_plane_A": 2.55, "that_plane's_buckling_A": 0.29, "outermost_non-metals'_heights_beyond_those_cations_A": {"N": [0.18, 0.2, 0.34, 0.44, 0.65, 0.68, 0.69, 0.84, 0.86]}, "contacts_from_the_film_to_the_electrode": [{"pair": "N–Mo", "per_nm2": 19.3, "shortest_and_mean_A": [2.06, 2.33]}, {"pair": "Al–Mo", "per_nm2": 13.3, "shortest_and_mean_A": [2.66, 2.92]}, {"pair": "Sc–Mo", "per_nm2": 15.7, "shortest_and_mean_A": [2.75, 3.28]}], "Bader_charge_of_the_electrode's_nearer_half_e_per_nm2": 3.35, "outermost_non-metals'_mean_Bader_charges_e": {"N": -2.01}, "search": "PET-MAD relaxed 192 structures, and DFT tried 4. In J/m² over the chosen one they had 0.00, 0.31, 0.23, 0.30 in r²SCAN+rVV10, roughly, and 0.00, 0.25, 0.29, 0.30 on PET-MAD."}, "top": {"outermost_cations_to_the_electrode's_first_plane_A": 2.72, "that_plane's_buckling_A": 0.12, "outermost_non-metals'_heights_beyond_those_cations_A": {"N": [-0.58, -0.57, -0.56, -0.55, -0.54, -0.54, -0.54, -0.54, -0.54]}, "contacts_from_the_film_to_the_electrode": [{"pair": "Al–Al", "per_nm2": 4.8, "shortest_and_mean_A": [2.77, 2.79]}, {"pair": "Sc–Al", "per_nm2": 9.6, "shortest_and_mean_A": [3.05, 3.17]}], "Bader_charge_of_the_electrode's_nearer_half_e_per_nm2": -3.15, "outermost_non-metals'_mean_Bader_charges_e": {"N": -2.23}, "search": "PET-MAD relaxed 192 structures, and DFT tried 4. In J/m² over the chosen one they had 0.05, 0.00, 0.05, 0.05 in r²SCAN+rVV10, roughly, and -0.02, 0.00, 0.16, 0.17 on PET-MAD."}}, "r²SCAN+rVV10_structure": {"formula": "Sc24N72Al60Mo48", "cell_A": [[5.636, 0.0, 0.0], [-2.818, 14.715, 0.0], [3.159, -6.653, 31.548]], "only_these_atoms_are_printed": "those from 0.7 Å inside the outermost cations' planes to 3.7 Å outside", "atoms_x_y_z_A": "Mo -0.49 10.34 -2.71; Mo 4.51 0.42 -2.67; Mo 1.90 7.62 -2.64; Mo 3.92 5.18 -2.61; Mo 0.79 12.58 -2.58; Mo 0.11 2.67 -2.54; Mo 0.84 5.29 -2.52; Mo 1.74 0.12 -2.51; Mo 2.78 2.81 -2.50; Mo -1.04 7.87 -2.50; Mo -2.22 12.57 -2.44; Mo 2.32 9.91 -2.42; N -0.87 11.63 -0.86; N 4.46 1.87 -0.84; N 1.59 3.01 -0.69; N 1.94 12.92 -0.68; N 1.76 6.64 -0.65; N -0.97 7.99 -0.44; N -0.86 4.93 -0.34; N 2.18 9.82 -0.20; N -0.78 14.68 -0.18; Sc 0.07 9.76 -0.08; Sc 5.61 0.07 -0.07; Sc 2.69 4.84 -0.05; Al 0.12 13.05 0.00; Al 2.75 1.65 0.01; Al 2.98 11.49 0.03; Al 2.88 8.08 0.04; Al -0.12 3.25 0.05; Al 0.02 6.54 0.07; N 2.72 14.68 16.84; N 0.12 6.65 16.85; N 0.12 12.90 16.85; N -0.14 9.78 16.87; N 0.16 3.11 16.88; N 2.97 1.76 16.88; N 2.74 4.90 16.88; N 2.92 8.03 16.88; N 2.92 11.56 16.88; Sc -0.88 14.68 17.33; Al 4.79 1.61 17.41; Al -0.90 11.42 17.41; Al -0.91 8.14 17.42; Al 1.92 6.52 17.42; Al 1.92 13.07 17.42; Al 1.98 3.27 17.44; Sc 1.89 9.81 17.45; Sc -0.86 4.89 17.47; Al 3.30 3.68 20.10; Al 3.46 10.99 20.11; Al 5.15 1.27 20.13; Al 1.43 13.52 20.13; Al 0.62 11.03 20.13; Al 1.39 6.18 20.14; Al -1.43 13.51 20.14; Al 0.56 3.70 20.14; Al -0.44 8.58 20.15; Al 2.31 1.23 20.17; Al 4.16 6.19 20.17; Al 2.37 8.62 20.22"}}, "polarised_downwards": {"outcome": "It stays polar, with 105% of the bulk's polarisation across its middle.", "between_the_outermost_cation_planes_A": 17.51, "barriers_at_the_bottom_and_top_eV": {"HSE06's edges on r²SCAN+rVV10's line-up": {"for_electrons": [1.81, 1.07], "for_holes": [2.51, 3.25]}, "r²SCAN+rVV10": {"for_electrons": [1.47, 0.74], "for_holes": [1.94, 2.68]}, "PBEsol": {"for_electrons": [1.21, 0.51], "for_holes": [1.71, 2.41]}, "LDA": {"for_electrons": [1.16, 0.47], "for_holes": [1.72, 2.41]}, "RPBE": {"for_electrons": [1.32, 0.62], "for_holes": [1.76, 2.45]}, "TASK": {"for_electrons": [1.82, 1.05], "for_holes": [2.23, 3.01]}, "PBEsol_on_a_finer_k-mesh": {"for_electrons": [1.2, 0.51], "for_holes": [1.72, 2.42]}, "r²SCAN+rVV10_with_spin": {"for_electrons": [1.48, 0.73], "for_holes": [1.93, 2.68]}}, "upward_field_in_the_film_MV_per_cm": {"r²SCAN+rVV10": -4.2, "PBEsol": -4.0, "LDA": -3.9, "RPBE": -4.0, "TASK": -4.4}, "r²SCAN+rVV10_in_the_middle": {"upward_polarisation_of_its_structure_at_no_field_uC_per_cm2": -111.2, "upward_displacement_field_uC_per_cm2": -113.3, "strain_across_the_film_percent": 0.5}, "r²SCAN+rVV10_cation_planes_from_the_bottom": {"height_A": [0.0, 2.52, 5.01, 7.51, 10.0, 12.49, 14.99, 17.51], "cations'_offset_above_their_layer's_anions_A": [-0.56, -0.53, -0.53, -0.53, -0.53, -0.53, -0.53, -0.54], "that_offset_in_the_bulk_A": [-0.5, -0.5, -0.5, -0.5, -0.5, -0.5, -0.5, -0.5], "states_at_the_Fermi_level_per_eV_and_cation": [0.047, 0.01, 0.0013, 0.00028, 0.00015, 0.0009, 0.0033, 0.044], "cations'_mean_Bader_charge_e": [2.03, 2.22, 2.22, 2.22, 2.22, 2.22, 2.22, 2.2]}, "r²SCAN+rVV10_interfaces": {"bottom": {"outermost_cations_to_the_electrode's_first_plane_A": 2.58, "that_plane's_buckling_A": 0.44, "outermost_non-metals'_heights_beyond_those_cations_A": {"N": [-0.66, -0.63, -0.61, -0.6, -0.58, -0.57, -0.54, -0.52, -0.3]}, "contacts_from_the_film_to_the_electrode": [{"pair": "N–Mo", "per_nm2": 1.2, "shortest_and_mean_A": [2.61, 2.61]}, {"pair": "Al–Mo", "per_nm2": 19.3, "shortest_and_mean_A": [2.75, 3.0]}, {"pair": "Sc–Mo", "per_nm2": 18.1, "shortest_and_mean_A": [2.78, 3.49]}], "Bader_charge_of_the_electrode's_nearer_half_e_per_nm2": -3.23, "outermost_non-metals'_mean_Bader_charges_e": {"N": -2.21}, "search": "PET-MAD relaxed 192 structures, and DFT tried 4. In J/m² over the chosen one they had 0.00, 0.04, 0.25, 0.27 in r²SCAN+rVV10, roughly, and 0.00, 0.20, 0.25, 0.26 on PET-MAD."}, "top": {"outermost_cations_to_the_electrode's_first_plane_A": 2.55, "that_plane's_buckling_A": 0.61, "outermost_non-metals'_heights_beyond_those_cations_A": {"N": [0.34, 0.43, 0.45, 0.53, 0.54, 0.6, 0.64, 0.68, 0.7]}, "contacts_from_the_film_to_the_electrode": [{"pair": "N–Al", "per_nm2": 10.9, "shortest_and_mean_A": [1.91, 1.95]}, {"pair": "Sc–Al", "per_nm2": 12.1, "shortest_and_mean_A": [2.71, 3.17]}, {"pair": "Al–Al", "per_nm2": 2.4, "shortest_and_mean_A": [2.87, 2.88]}], "Bader_charge_of_the_electrode's_nearer_half_e_per_nm2": 6.16, "outermost_non-metals'_mean_Bader_charges_e": {"N": -2.28}, "search": "PET-MAD relaxed 192 structures, and DFT tried 3. In J/m² over the chosen one they had 0.00, 0.04, 0.07 in r²SCAN+rVV10, roughly, and 0.00, 0.00, 0.14 on PET-MAD."}}, "r²SCAN+rVV10_structure": {"formula": "Sc24N72Al60Mo48", "cell_A": [[5.636, 0.0, 0.0], [-2.818, 14.715, 0.0], [-0.028, -7.477, 31.421]], "only_these_atoms_are_printed": "those from 0.7 Å inside the outermost cations' planes to 3.7 Å outside", "atoms_x_y_z_A": "Mo 3.00 9.86 -2.75; Mo 1.03 4.98 -2.72; Mo 1.10 12.26 -2.68; Mo -1.70 12.23 -2.68; Mo -0.85 14.67 -2.65; Mo 2.07 14.68 -2.57; Mo 2.06 7.42 -2.55; Mo 0.04 2.57 -2.54; Mo -0.78 7.31 -2.54; Mo 2.85 2.40 -2.53; Mo 3.78 4.92 -2.44; Mo 0.17 9.86 -2.31; Al 0.82 8.13 -0.07; Al 0.83 11.54 -0.04; Al 0.89 1.63 -0.03; Al -2.00 13.10 -0.02; Al 3.68 6.57 0.00; Sc 3.54 9.84 0.01; Al 3.74 3.26 0.02; Sc 0.86 4.95 0.05; Sc 0.77 14.70 0.08; N 0.04 9.83 0.30; N 0.03 0.03 0.52; N 2.95 4.91 0.54; N 2.60 8.01 0.57; N -0.11 3.13 0.58; N 2.67 1.80 0.60; N 2.61 11.63 0.61; N -0.18 6.71 0.63; N -0.22 12.94 0.66; Al 2.61 1.72 17.37; Al -0.15 3.25 17.41; Al -0.18 13.03 17.42; Al 2.86 8.15 17.45; Al 2.70 11.51 17.46; Al 0.07 6.55 17.46; Sc 2.85 4.98 17.60; Sc 2.68 14.71 17.68; Sc 0.02 9.77 17.70; N 3.27 0.03 17.85; N 3.46 9.86 17.94; N 0.74 4.85 17.95; N 0.86 1.84 18.04; N 3.72 3.08 18.05; N 0.95 11.70 18.11; N 4.00 6.83 18.14; N -1.87 12.87 18.18; N 1.19 7.85 18.20; Al 2.74 0.05 19.80; Al 3.27 9.90 19.91; Al 3.66 2.52 19.91; Al 0.88 4.83 19.92; Al 0.86 2.13 19.92; Al -1.19 7.35 19.95; Al 1.10 12.10 19.98; Al 1.62 7.47 20.07; Al -1.70 12.54 20.09; Al 3.67 4.95 20.30; Al 2.38 14.66 20.41; Al 0.16 9.66 20.41"}}, "notes_on_the_results": {"doubts": ["With the film polarised upwards, the top electrode's plane 1, counted from the film, slid over the next by 0.3 Å, out of its crystal's stacking.", "With the film polarised downwards, the top electrode's plane 1, counted from the film, rearranged, with atoms 0.5 Å (rms) from its crystal's sites."]}, "run_times": ["r²SCAN+rVV10 relaxation of the film's bulk crystal in VASP (12 atoms): 1,844 s on 32 vCPUs (AMD EPYC).", "r²SCAN+rVV10, PBEsol, LDA, RPBE, TASK band edges of the film's bulk crystal in VASP (12 atoms): 82 s on 32 vCPUs (Intel Xeon).", "HSE06 band edges of the film's bulk crystal in VASP (12 atoms): 927 s on 32 vCPUs (AMD EPYC).", "r²SCAN+rVV10 Berry phases and PBEsol optical permittivity of the film's bulk crystal in VASP (12 atoms): 672 s on 32 vCPUs (AMD EPYC).", "r²SCAN+rVV10 relaxation of an electrode's bulk crystal in VASP (2 atoms): 164 s on 16 vCPUs (AMD EPYC).", "search for an interface's structure with the learned potential PET-MAD, 4 runs (132 atoms): 531 to 781 s each on 32 vCPUs (AMD EPYC, Intel Xeon).", "first relaxation of a capacitor with the learned potential PET-MAD, 17 runs (168 to 204 atoms): 15 to 31 s each on 8 vCPUs (AMD EPYC, Intel Xeon).", "r²SCAN+rVV10 relaxation of a capacitor in VASP, with steps from PET-MAD, 19 runs (168 to 204 atoms): 2,495 to 10,464 s each on 32 vCPUs (AMD EPYC, Intel Xeon).", "r²SCAN+rVV10 single point of a capacitor in VASP, with Bader charges by critic2, 3 runs (204 atoms): 1,320 to 2,687 s each on 32 vCPUs (AMD EPYC).", "PBEsol, LDA, RPBE single points of a capacitor in VASP, 3 runs (204 atoms): 1,638 to 2,288 s each on 32 vCPUs (AMD EPYC, Intel Xeon).", "PBEsol single point of a capacitor in VASP, 3 runs (204 atoms): 926 to 1,521 s each on 32 vCPUs (AMD EPYC, Intel Xeon).", "r²SCAN+rVV10 single point of a capacitor with spin in VASP, 3 runs (204 atoms): 2,960 to 3,968 s each on 32 vCPUs (AMD EPYC, Intel Xeon).", "TASK single point of a capacitor in VASP, 3 runs (204 atoms): 1,641 to 3,376 s each on 32 vCPUs (AMD EPYC, Intel Xeon).", "r²SCAN+rVV10 band edges and Berry phase of a crystal that repeats the film's middle in VASP, 3 runs (12 atoms): 77 to 150 s each on 32 vCPUs (AMD EPYC, Intel Xeon)."]}